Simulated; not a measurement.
{"formula": "CaV2O4", "space_group": "P2_1/c", "property": "core-level binding energy in X-ray photoemission", "of": {"line": "Ca 2p3/2"}, "method": {"name": "r²SCAN+U (U = 1 eV on V) without the valence electrons' spin–orbit coupling, with a core electron taken out of one atom in a supercell of 112 atoms, and the valence electrons relaxed (ΔSCF)", "program": "dft", "known_error": "We have set no line with a U against a measurement. Without one, r²SCAN's own energies in crystals with a gap were usually too high, by up to 1.3 eV for a 1s line and 3.8 for others."}, "notes": ["The spins were started in the crystal's antiferromagnetic order.", "Counted from the valence band's top, an energy tells as much of that top as of the atom's charge, and a spectrum that is counted from the Fermi level would lie higher.", "The energies are the calculation's own, with no measured line to set their scale. In the supercell, the DFT code's search for a lower state of the electrons was off. Satellites, vibrations and surfaces are left out.", "The remaining notes are on the crystal's structure and ground state.", "In our tests on oxides, the gap in r²SCAN with a U missed measured ones by 0.5 eV on average, and was about as often too wide as too narrow.", "r²SCAN+U can choose the wrong magnetic order, or give one to a crystal that really has none.", "With a U, an order of the d orbitals can distort a crystal far more than it really does."], "values": {"binding_energy_from_the_valence_band_top_eV": 347.42, "counted_from": "the valence band's top"}, "structure": {"cell": {"a": 3.022, "b": 10.664, "c": 9.205, "beta": 90.95}, "sites": [["Ca", "4e", 0.2388, 0.154, 0.2455], ["V", "4e", 0.2512, 0.1124, 0.5673], ["V", "4e", 0.2543, 0.6042, 0.5803], ["O", "4e", 0.223, 0.2185, 0.9788], ["O", "4e", 0.2495, 0.5722, 0.0807], ["O", "4e", 0.2604, 0.5254, 0.3821], ["O", "4e", 0.2699, 0.6632, 0.7897]], "relaxed_in": "r²SCAN+U (U = 1 eV on V)", "starting_structure": "a measured one from the Crystallography Open Database"}, "ground_state": {"method": "r²SCAN+U", "program": "dft", "energy_above_hull_meV_per_atom": 0, "magnetic_order": "antiferromagnetic"}, "notes_on_the_results": {"notes": ["The same calculation in plain r²SCAN gives 347.77 eV.", "The hole leaves the supercell charged. The DFT code adds 0.33 eV for its periodic images, with the electrons' permittivity of 5.6 to 6.3 that it gives in PBEsol+U.", "The remaining notes are on the crystal's structure and ground state.", "The crystal's relaxation began in space group Pnma with 28 atoms in the primitive cell, and didn't keep that symmetry."]}, "run_times": {"this_property": ["r²SCAN+U single point (56 atoms, 12 k-points, spin-polarised): 18 s on 16 vCPUs (AMD EPYC).", "PBEsol+U DFPT permittivity and Born charges with their ground state (56 atoms, 45 k-points, 96-point k-mesh for the field's response in a reduced basis, spin-polarised): 15 min on 32 vCPUs (AMD EPYC).", "pydefect, image-charge correction: 1 s on 4 vCPUs (AMD EPYC).", "r²SCAN+U ΔSCF core-level binding energy from a ground state and a core-hole run (112 atoms, 6 k-points, spin-polarised): 7.4 min on 16 vCPUs (AMD EPYC).", "r²SCAN single point (56 atoms, 12 k-points, spin-polarised): 50 s on 16 vCPUs (AMD EPYC).", "r²SCAN ΔSCF core-level binding energy from a ground state and a core-hole run (112 atoms, 6 k-points, spin-polarised): 7.5 min on 16 vCPUs (AMD EPYC).", "Together these used 12 vCPU-hours."]}}